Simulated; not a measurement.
{"formula": "Ba2Al2O5", "space_group": "Imma", "property": "point defect", "of": {"defect": "La on Ba's site"}, "method": {"name": "r²SCAN supercell at one k-point, searched from several starting structures in PBEsol, corrected for its size, and set against HSE06's band edges", "program": "VASP 6.6.1, with our DFT code for the band edges and the permittivity, and pydefect 0.10.1 for the correction", "known_error": "Twenty donors' levels were 0.15 eV from measured ones on average, but the seven deeper than 0.1 eV were 0.4 off and the worst 1.4; formation energies were 0.5 eV off for Schottky and Frenkel pairs, nearly all in halides, and a like calculation of neutral oxygen vacancies was 0.8 eV off."}, "notes": ["Charges from +1 to −1 were calculated, in a supercell of 90 atoms whose images lie 11.7 Å apart. There, at one mean-value k-point, away from Γ, VASP relaxed eleven defect structures with PBEsol, and then, with r²SCAN, the best at each charge that the defect held. A relaxation stops, often at its first step in the second functional, once it is predicted to gain under 4 meV more in the first or 8 meV in the second, and that gain is counted. One that runs out of steps may have up to 50 meV left. The size correction (after Kumagai and Oba) uses a static permittivity of 20 to 25 by axis.", "Only the nearest neighbours are listed, so longer bonds may be left out.", "The remaining notes are on the crystal's structure and ground state.", "The gap in r²SCAN is typically 20 to 30% too narrow, by our tests."], "caution": "Some of these results are doubtful; see the notes after them.", "structure": {"cell": {"a": 5.687, "b": 14.811, "c": 5.812}, "sites": [["Ba", "8h", 0, 0.1184, 0.5072], ["Al", "4a", 0, 0, 0], ["Al", "4e", 0, 0.25, 0.0748], ["O", "4c", 0.25, 0.25, 0.25], ["O", "8g", 0.25, 0.0063, 0.25], ["O", "8h", 0, 0.1399, 0.9576]], "relaxed_in": "r²SCAN", "starting_structure": "a guess, made by putting other elements into a known structure and scaling its cell"}, "values": {"stable_charges": null, "transition_levels": null}, "ground_state": {"method": "r²SCAN", "program": "our DFT code", "energy_above_hull_meV_per_atom": 141, "magnetic_order": "none"}, "notes_on_the_results": {"notes": ["The perfect crystal gains by a distortion that a defect or a carrier set off in another calculation, so it is probably unstable at 0 K, and these numbers are for the undistorted form.", "The band edges are HSE06's, by our DFT code, 4.2 eV apart. Aligned by the mean electrostatic potential, HSE06's valence-band top lies 0.81 eV below r²SCAN's, and its conduction-band bottom 0.21 eV above r²SCAN's, whose gap is 3.14 eV with the supercell's settings. Unless it is said below, a deep level stays put while those edges move, so its depth changes by that edge's shift.", "The defect's levels aren't settled, since at a charge of 0 and −1 the whole cell rearranged.", "The study goes on without counting those runs of the defect, so none of the numbers below is settled. That leaves no calculated state at a charge of 0 and −1, though one there may be stable. It may lie far lower, so any formation energy below may be far too high, and any charge beyond those that were calculated is a guess. As the Fermi level rises through the gap, the defect's charge goes from +1 to 0. (+1/0) isn't settled: at a charge of 0, a state that holds its electron may be missing. It isn't known whether the defect can turn negative.", "At a charge of +1, it has 10 O at 2.30 to 3.19 Å and 1 Al at 3.22 Å, where Ba had 10 O at 2.64 to 3.21 Å and 1 Al at 3.18 Å, and one O atom has moved 1.3 Å off its site.", "Formation energy, not settled: −2.64 eV with the Fermi level in mid-gap (−4.72 eV at the valence-band top and −0.57 eV or less at the conduction-band bottom), under the conditions of growth that favour the defect most, with chemical potentials, counted from the elements at 0 K, of −1.10 eV for La and −0.13 eV for Ba, in equilibrium with solid Ba₃Al₄O₉ (structure by analogy), solid Ba₄Al₂O₇ from the Materials Project, solid Ba₃AlO₄ from the Materials Project and solid Ba₆La₂Al₄O₁₅ (structure by analogy). Where the energy is below zero, the defect would form until it had moved the Fermi level. These energies put the crystal 141 meV per atom above its competing phases of other formulas, so it is taken as level with them, which narrows the chemical potentials' range or fixes them.", "At a charge of 0 and −1 at least one starting structure didn't settle, or rearranged the whole cell, and is left out. Where La has a partly filled d or f shell, its levels are less sure, since r²SCAN misplaces such a shell. Not every starting structure settled in the search for a distortion that traps an electron at a charge of +1, so a lower state at a charge of 0 may have been missed. At a charge of −1 the extra electrons spread widely from each of the search's usual starting structures that settled in PBEsol, whose conduction band lies too low. So four distorted starting structures were relaxed again at a k-point where that band lies 0.48 eV higher. The lowest structure that kept those electrons localised wasn't the best at that charge back at the usual k-point. A DX centre isn't ruled out.", "These further numbers aren't settled. States at a charge of 0 and −1 aren't counted, since the whole cell rearranged. If they are counted, then by r²SCAN's own states, at +1, 0 and −1, (+1/0) lies 1.82 eV above the valence-band top, and (0/−1) lies 0.01 eV below the conduction-band bottom. The formation energy in mid-gap is then −2.90 eV, under the conditions of growth that favour the defect most. At a charge of 0 the search for a trapped electron found one that is bound by 2.64 eV, but its atoms hadn't come to rest.", "The remaining notes are on the crystal's structure and ground state.", "The crystal's relaxation began in space group Ima2 with 18 atoms in the primitive cell, and ended within 0.03 Å of the higher symmetry of space group Imma."]}, "run_times": {"this_property": ["Our DFT code, r²SCAN single point (18 atoms, 36 k-points): 5 s on 4 vCPUs (AMD EPYC).", "Our DFT code, HSE06 single point with band energies (18 atoms, 32 k-points, bands at 1 k-point): 53 s on 16 vCPUs (AMD EPYC).", "Our DFT code, r²SCAN single point with band energies (18 atoms, 75 k-points, bands at 4 k-points): 8 s on 4 vCPUs (AMD EPYC).", "Our DFT code, r²SCAN DFPT Γ-point phonons, permittivity and Born charges with their ground state (18 atoms, 36 k-points, further k-points of its own for the field's response): 25 s on 16 vCPUs (AMD EPYC).", "pydefect, finite-size charge corrections, 22 runs: 2 to 4 s each on 4 vCPUs, summing to 51 s.", "Its runs, timed or not, include those on the perfect crystal, and any on an element, but not those behind its hull of competing phases."]}}